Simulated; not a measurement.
{"formula": "ZnNi9O10", "space_group": "P-1", "property": "surface energy and band edges", "of": {"face": "(1 0 1)", "termination": "2 O (out of Ni2O2), with 2 Ni (out of Ni2O2) at 0.85 Å, Ni2O2 at 1.71 Å and ZnNiO2 at 2.56 Å beneath it as cut"}, "method": {"name": "r²SCAN+U (U = 2.4 eV on Ni) on a slab, with HSE06 for the band edges that are marked so", "program": "dft", "known_error": "Magnets with a gap are untested, and on ten faces of other crystals ionisation energies were on average 0.8 eV too low in r²SCAN and 0.4 eV off in HSE06, and up to 1.7 and 1.1 too low. No slab in those tests had a U."}, "notes": ["The slab was started in the crystal's magnetic order, and no other was tried at the face.", "The band edges are the crystal's own, and leave out the face's states in the gap.", "The moments are sizes, for each element's outermost atoms, however deep those lie. Each is within a sphere whose radius is about 0.4 of its atom's shortest bond, so a change in that bond at the face changes the value by that alone.", "The cut isn't flat, but goes round some atoms.", "The cut breaks 32.5 Ni–O (2.09 to 2.10 Å) and 4.6 Zn–O (2.11 Å) bonds per nm², for the two new faces together.", "With a U, the d or f electrons at a face may have several states, and no other was sought.", "The slab is bare and stoichiometric. A learned potential (PET-OMat) chose its cut and starting positions, from which r²SCAN+U relaxed it, with its middle held. A reconstruction may have been missed.", "The remaining notes are on the crystal's structure and ground state.", "In our tests on oxides of divalent Mn or Ni, the gap in r²SCAN with a U was mostly too narrow, by up to 1.8 eV.", "r²SCAN+U can choose the wrong magnetic order, or give one to a crystal that really has none."], "structure": {"cell": {"a": 5.135, "b": 5.924, "c": 6.625, "alpha": 77.18, "beta": 75.09, "gamma": 73.28}, "sites": [["Zn", "1a", 0, 0, 0], ["Ni", "1c", 0, 0.5, 0], ["Ni", "2i", 0.2005, 0.3002, 0.5996], ["Ni", "2i", 0.2005, 0.7995, 0.6001], ["Ni", "2i", 0.3989, 0.6, 0.2005], ["Ni", "2i", 0.3997, 0.1002, 0.2005], ["O", "1f", 0.5, 0, 0.5], ["O", "1h", 0.5, 0.5, 0.5], ["O", "2i", 0.0997, 0.4003, 0.2999], ["O", "2i", 0.1004, 0.8993, 0.3023], ["O", "2i", 0.3017, 0.6982, 0.8987], ["O", "2i", 0.3025, 0.2012, 0.8994]], "relaxed_in": "r²SCAN+U (U = 2.4 eV on Ni)", "starting_structure": "a calculated one from the Materials Project", "slab": {"atoms": 200, "thickness_A": 21.4, "surface_cell": {"a": 5.92, "b": 14.53, "gamma": 90.1}}}, "values": {"surface_energy_J_per_m2": 2.27, "ionisation_energy_eV": 7.37, "electron_affinity_eV": 4.25, "ionisation_energy_hse06_eV": 8.09, "electron_affinity_hse06_eV": 3.91, "gap_at_face_eV": 0.92, "filled_surface_states_above_valence_top_eV": 1.39, "empty_surface_states_below_conduction_bottom_eV": 0.81, "tensile_surface_stress_averaged_over_directions_N_per_m": 0.4, "outer_atoms_move_out_from_slab_middle_A": {"O": -0.26}, "moment_within_spheres_of_topmost_atoms_μB": {"Ni": 1.6}, "their_moment_within_spheres_in_the_crystal_μB": {"Ni": 1.67}}, "ground_state": {"method": "r²SCAN+U", "program": "dft", "energy_above_hull_meV_per_atom": 13, "magnetic_order": "antiferromagnetic"}, "run_times": {"this_property": ["The learned potential PET-OMat, first guess at the structure, which DFT may not use (40 atoms): 9 s on 4 vCPUs (Intel Xeon).", "The learned potential PET-OMat, screening and relaxations of candidate slabs, 6 runs: from 11 s (at most 96 atoms) to 4.5 min (at most 170 atoms, 13 faces) on 16 vCPUs (AMD EPYC), summing to 9.8 min.", "r²SCAN+U single point, 13 runs (spin-polarised): from 21 s (40 atoms, 100 k-points) to 14 min (200 atoms, 8 k-points, cell with vacuum) on 16 vCPUs, summing to 59 min.", "r²SCAN+U relaxation in a fixed cell, 6 runs (spin-polarised, cell with vacuum): from 2.2 min (120 atoms, 6 k-points, 5 steps) to 17 min (200 atoms, 8 k-points, 5 steps) on 16 vCPUs (Intel Xeon), summing to 48 min.", "r²SCAN+U single point with band energies, 5 runs (spin-polarised): from 11 s (40 atoms, 24 k-points, bands at 1 k-point) to 37 min (200 atoms, 10 k-points, bands at 22 k-points, cell with vacuum) on 16 vCPUs, summing to 73 min.", "HSE06 single point with band energies (40 atoms, 18 k-points, bands at 5 k-points, spin-polarised): 83 s on 32 vCPUs (AMD EPYC).", "HSE06 single point (120 atoms, 2 k-points, spin-polarised, cell with vacuum): 10 min on 16 vCPUs (Intel Xeon).", "HSE06 single point, 2 runs (120 atoms, spin-polarised, cell with vacuum): 17 min (3 k-points) and 33 min (6 k-points) on 32 vCPUs (Intel Xeon).", "Together these used 81 vCPU-hours.", "These runs were for 3 cuts of its faces together."]}}